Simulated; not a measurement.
{"formula": "NaNbO3", "space_group": "Pbcm", "property": "relaxed structure and ground state", "method": {"name": "r²SCAN0", "program": "dft", "in_general": "The crystal is relaxed with density functional theory in a plane-wave PAW code, using r²SCAN0, a hybrid of r²SCAN with a quarter of exact exchange, with spin. DFT starts from a learned potential's guess (PET-MAD or PET-OMat) where that lies near the starting structure, and from the starting structure too where the guess goes far. A few collinear magnetic orders are tried wherever a moment survives, and the relaxation keeps the starting symmetry unless such an order lowers it. All this is at 0 K, for perfectly ordered crystals, without zero-point energy, spin–orbit coupling, a Hubbard U or long-range dispersion forces. Here r²SCAN relaxes each crystal first and searches its magnetic orders. r²SCAN0 then relaxes it again on a coarser k-mesh, and its energy is corrected to the usual mesh by the change that r²SCAN shows between the two. In HSE06, where we tested it, that leaves an error of about 2 meV per atom in an insulator, and up to 20 in a metal. Where both functionals give a crystal no moments and a gap of over 0.15 eV, and r²SCAN shows that the coarser mesh displaces its structure, that is corrected in the same way."}, "values": {"volume_Å3_per_atom": 11.62, "density_g_per_cm3": 4.68, "formation_energy_eV_per_atom": -2.767, "band_gap_eV": 5.03, "least_direct_gap_eV": 5.03, "magnetic_order": "none"}, "structure": {"cell": {"a": 5.465, "b": 5.542, "c": 15.353}, "sites": [["Na", "4c", 0.2583, 0.25, 0], ["Na", "4d", 0.2597, 0.2041, 0.25], ["Nb", "8e", 0.2438, 0.7242, 0.1252], ["O", "4c", 0.6841, 0.25, 0], ["O", "4d", 0.1827, 0.7752, 0.25], ["O", "8e", 0.0404, 0.045, 0.1083], ["O", "8e", 0.4583, 0.0325, 0.6424]], "relaxed_in": "r²SCAN0", "starting_structure": "a measured one from the Crystallography Open Database", "before_relaxation": {"space_group": "Pbcm", "cell": {"a": 5.501, "b": 5.562, "c": 15.537}, "sites": [["Na", "4c", 0.229, 0.25, 0], ["Na", "4d", 0.229, 0.217, 0.25], ["Nb", "8e", 0.2531, 0.7344, 0.1251], ["O", "4c", 0.678, 0.25, 0], ["O", "4d", 0.213, 0.778, 0.25], ["O", "8e", 0.035, 0.022, 0.113], ["O", "8e", 0.477, 0.051, 0.651]]}}, "measured": ["Measured at an unlisted temperature: a = 5.501 Å, b = 5.562 Å and c = 15.537 Å (Mishchuk et al., Inorganic Materials, 2004; COD 9014348). The relaxed volume is 2.2% smaller. In the measured cell, the relaxed fractional coordinates put every atom within 0.20 Å of its measured place."], "notes_on_the_results": {"notes": ["Relaxed NaNbO₃: space group Pbcm, 40 atoms in the primitive cell, 11.62 Å³ per atom, 4.68 g/cm³", "Neighbours: Na1 has 9 O (3 at 2.33 to 2.34 and 6 at 2.73 to 2.85 Å) [3 more O at 3.10 to 3.14 Å]. Na2 has 10 O (8 at 2.41 to 2.64 and 2 at 3.07 to 3.19 Å) [2 more O at 3.32 Å]. Nb has 6 O at 1.86 to 2.13 Å [NbO₆ octahedron, uneven bonds, angles 83 to 98°]. O1 has 2 Nb at 1.97 Å (157° apart) and 3 Na (1 at 2.33 and 2 at 2.79 Å). O2 has 2 Nb at 1.96 Å (154° apart) and 4 Na (2 at 2.41 to 2.45 and 2 at 3.07 to 3.19 Å). O3 has 2 Nb at 1.86 and 2.11 Å (151° apart) and 3 Na (1 at 2.34, 1 at 2.64 and 1 at 2.85 Å). O4 has 2 Nb at 1.86 and 2.13 Å (161° apart) and 3 Na (1 at 2.46, 1 at 2.61 and 1 at 2.73 Å). The shortest Na–Nb distance is 3.26 Å, Na–Na 3.82 Å and Nb–Nb 3.83 Å.", "DFT ends in this structure both from the starting structure and from a learned potential's guess. Those two relaxations were in r²SCAN, from whose result r²SCAN0 went on.", "Formation energy: −2.767 eV per atom, from bcc Na (space group Im-3m), bcc Nb (space group Im-3m) and O₂ molecules.", "Magnetism: no moments.", "r²SCAN had relaxed the crystal to 11.86 Å³ per atom.", "Band gap (r²SCAN0): 5.03 eV, direct, at Γ. The valence bands are as high at the zone-boundary point k = (0.5, 0.5, 0), to within 0.01 eV. On this structure r²SCAN's gap is 2.98 eV, and direct. Here k is in the reciprocal axes of the conventional cell."]}, "run_times": {"this_calculation": ["The learned potential PET-MAD, first guess at the structure, which DFT may not use (40 atoms): 10 s on 4 vCPUs (AMD EPYC).", "r²SCAN single point, 3 runs (40 atoms): from 11 s (12 k-points) to 20 s (18 k-points, spin-polarised) on 4 vCPUs (AMD EPYC), summing to 51 s.", "r²SCAN single point, 2 runs (40 atoms, 100 k-points): 10 to 11 s each on 16 vCPUs (AMD EPYC).", "r²SCAN relaxation, 2 runs (40 atoms): 8 s (18 k-points, 5 steps) and 9 s (12 k-points, 8 steps) on 16 vCPUs (AMD EPYC).", "r²SCAN0 relaxation (40 atoms, 12 k-points, 7 steps): 3.0 min on 16 vCPUs (Intel Xeon).", "r²SCAN single point with band energies, 2 runs (40 atoms, 18 k-points): 14 s (bands at 37 k-points) and 20 s (bands at 48 k-points) on 16 vCPUs.", "r²SCAN0 single point with band energies (40 atoms, 18 k-points, bands at 3 k-points): 1.9 min on 16 vCPUs (Intel Xeon).", "Together these used 1.7 vCPU-hours."]}}